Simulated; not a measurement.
{"formula": "Rb2NaBi", "space_group": "P6_3/mmc", "property": "refractive index and optical absorption", "method": {"name": "r²SCAN+rVV10 by independent particles, moved to HSE06's gap, without excitons, local fields, phonons or spin–orbit coupling", "program": "dft", "known_error": "In our test on PbTe, whose gap spin–orbit coupling nearly closes, this method falsely made it a solar cell of 28% efficiency."}, "notes": ["If p, d or f levels of Bi form a band edge, spin–orbit coupling mixes them, which can brighten a weak or forbidden transition, though not one that parity forbids, and can shrink the spread between polarisations.", "The remaining notes are on the crystal's structure and ground state.", "Without spin–orbit coupling, the gap in r²SCAN+rVV10 of a compound of Pb, Bi or Po can be far wider than the real one, as it is in PbTe and Bi₂Te₃.", "With spin–orbit coupling a gap in r²SCAN+rVV10 is usually too narrow, so it needn't be nearer the real one than the gap without."], "caution": "Some of these results are doubtful; see the notes after them.", "values": {"refractive_index_at_long_wavelengths": 2.83, "electronic_permittivity": 8.01, "refractive_index_at_589_nm": 3.1, "refractive_index_at_589_nm_by_polarisation": {"across c": 3.06, "along c": 3.2}, "birefringence_at_long_wavelengths": 0.197, "birefringence_at_589_nm": 0.14, "abbe_number": null, "onset_of_direct_absorption_at_1_per_μm_eV": 0.61, "onset_above_band_gap_eV": 0.24, "onset_of_direct_absorption_at_10_per_μm_eV": 1.77, "direct_absorption_at_589_nm_per_μm": 38, "efficiency_of_an_ideal_solar_cell_0.5_μm_thick_by_direct_absorption_percent": 7.4}, "structure": {"cell": {"a": 5.786, "c": 11.725}, "sites": [["Rb", "4f", "1/3", "2/3", 0.5856], ["Na", "2b", 0, 0, 0.25], ["Bi", "2c", "1/3", "2/3", 0.25]], "relaxed_in": "r²SCAN+rVV10", "starting_structure": "a calculated one, made by putting other elements into a structure from the Materials Project or the Crystallography Open Database and relaxing it with the learned potential PET-OMat"}, "ground_state": {"method": "r²SCAN+rVV10", "program": "dft", "energy_above_hull_meV_per_atom": 0, "magnetic_order": "none"}, "notes_on_the_results": {"notes": ["Spin–orbit coupling takes much of HSE06's gap, so this spectrum, which lacks it, may be far from the real one.", "Every transition is moved up by 0.08 eV, which makes the least direct gap 0.37 eV, as in HSE06. That is also its band gap.", "The transition across r²SCAN+rVV10's least direct gap, at Γ, is forbidden or nearly so: its Kane energy 2|p|²/m is under 0.01 eV. The first transition at that point whose mean Kane energy is 1 eV or more lies 0.19 eV higher.", "Some polarisation reaches 1 per μm at 0.59 eV, and at 0.84 eV all of them do, a spread of 0.25 eV. By axis, it is first reached at 0.59 eV across c and 0.84 eV along c.", "Up to 7 eV, the mean ε₂, smoothed by 0.1 eV, has peaks of 10 at 2.1 eV, 10 at 3.3 eV and 7.2 at 4.0 eV.", "Light of 589 nm lies above the direct gap, so the index there is the real part of a complex one, which we haven't tested and which can change fast with the wavelength. The mean index doesn't rise from 656 nm to 486, where it is 3.53 and 1.89, so it has no Abbe number.", "Sunlight (AM1.5G) offers 67.3 mA/cm² above the band gap of 0.37 eV, of which a film 500 nm thick on a mirror, with no reflection at its front, absorbs 61.5. With only the radiative loss of a perfect absorber with that gap, a film's efficiency would be 7.4%.", "Spin–orbit coupling, which is left out, leaves little or no band gap, and may move the onsets too. A solar cell's efficiency could be far from this one.", "The onsets share the error of HSE06's gap. In our tests on 27 semiconductors to which it gave under 1 eV, HSE06 missed the measured gap by 0.2 eV on average."]}, "run_times": {"this_property": ["HSE06 single point with band energies, 3 runs (8 atoms, 75 k-points): from 13 s (bands at 3 k-points) to 18 s (bands at 6 k-points) on 16 vCPUs (AMD EPYC), summing to 45 s.", "r²SCAN+rVV10 single point with independent-particle optics (8 atoms, 108 k-points, 99 bands, k·p interpolation between the k-points): 78 s on 4 vCPUs (Intel Xeon).", "r²SCAN+rVV10 single point with independent-particle optics (8 atoms, 108 k-points, 1 k-point for the optics, 12 empty bands): 36 s on 4 vCPUs (Intel Xeon).", "Together these used 20 vCPU-minutes."]}}